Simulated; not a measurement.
{"formula": "La4Se5S", "space_group": "Immm", "property": "phonon spectrum", "method": {"name": "harmonic phonons by finite displacements in r²SCAN+rVV10", "program": "Our DFT code for the forces and phonopy 4.13 for the interpolation, with our own scripts for the force constants and sums", "known_error": "In our tests of r²SCAN, 11 of 136 crystals with a measured structure had an imaginary mode, and in 7 crystals whose lowest mode was at 20i to 73i cm⁻¹, VASP's lay within 9 cm⁻¹ of it."}, "notes": ["The force constants are from frozen waves at 5 distinct wavevectors, on a superlattice that is at least 8 Å across.", "The LO–TO splitting is from Born charges and ε∞ found by perturbation theory in our DFT code with r²SCAN.", "The optical frequencies at Γ are without the shift of the longitudinal modes.", "The zone's boundary is listed only where a wave doubles the cell.", "The dispersion's lines are in the reciprocal axes of the conventional cell, and run from Γ up to the wave that doubles the primitive cell. A point with * is interpolated, which is least sure for the lowest branches, and can make a real mode imaginary. At ζ = 0 the longitudinal modes have their shift for that direction. On a superlattice under 10 Å across, a low mode with * can be off by half or more, as one was in our test of HfVGe. A mode with * that lies below the lowest calculated one may be the interpolation's own error.", "A negative frequency is an imaginary one.", "Wavevectors q are in the reciprocal axes of the conventional cell."], "caution": "Some of these results are doubtful; see the notes after them.", "values": {"has_imaginary_modes": true, "most_imaginary_frequency_cm-1": -19, "most_imaginary_at": "q = (1/2, 1/2, 0)", "highest_frequency_cm-1": 263, "optical_frequencies_at_gamma_cm-1": [26, 38, 54, 57, 61, 63, 69, 82, 96, 101, 118, 138, 138, 139, 142, 142, 143, 152, 157, 157, 158, 166, 172, 181, 188, 212, 236], "highest_longitudinal_frequency_at_gamma_cm-1": 259, "frequencies_at_zone_boundary_cm-1": {"q = (1/2, 1/2, 0)": [-19, 53, 64, 64, 66, 69, 85, 91, 102, 109, 110, 116, 117, 122, 124, 125, 133, 134, 134, 134, 153, 154, 156, 162, 163, 172, 177, 183, 209, 245], "q = (0, 0, 1)": [18, 20, 24, 28, 31, 53, 61, 76, 81, 82, 82, 86, 100, 118, 130, 137, 139, 140, 146, 148, 152, 152, 156, 157, 166, 170, 204, 212, 223, 239], "q = (1/2, 0, 1/2)": [27, 51, 56, 61, 74, 78, 79, 80, 88, 92, 100, 106, 107, 117, 126, 127, 130, 133, 134, 151, 156, 157, 165, 166, 168, 170, 173, 183, 209, 251], "q = (0, 1/2, 1/2)": [34, 41, 42, 45, 48, 51, 56, 68, 71, 82, 96, 111, 112, 116, 118, 127, 131, 134, 138, 138, 152, 153, 160, 162, 168, 191, 195, 212, 213, 262]}, "dispersion_cm-1": {"(ζ, 0, 0)": {"ζ = 0": [0, 0, 0, 26, 41, 54, 57, 61, 63, 69, 82, 96, 101, 118, 138, 138, 142, 142, 143, 147, 157, 157, 158, 166, 172, 181, 183, 188, 236, 258], "ζ = 1/2*": [-7, 56, 61, 64, 72, 75, 80, 81, 87, 96, 99, 106, 107, 108, 126, 131, 132, 132, 134, 151, 156, 158, 163, 166, 168, 171, 173, 183, 209, 251], "ζ = 3/4*": [-24, 38, 50, 58, 66, 68, 73, 87, 90, 95, 100, 103, 109, 114, 116, 129, 135, 136, 137, 140, 152, 152, 158, 159, 160, 171, 181, 205, 222, 250], "ζ = 1": [18, 20, 24, 28, 31, 53, 61, 76, 81, 82, 82, 86, 100, 118, 130, 137, 139, 140, 146, 148, 152, 152, 156, 157, 166, 170, 204, 212, 223, 239]}, "(0, ζ, 0)": {"ζ = 0": [0, 0, 0, 30, 38, 54, 57, 61, 63, 69, 82, 96, 101, 118, 138, 139, 141, 142, 142, 152, 152, 157, 158, 166, 172, 181, 188, 206, 212, 259], "ζ = 1/2*": [26, 41, 42, 45, 47, 56, 57, 68, 71, 84, 101, 101, 111, 112, 118, 132, 132, 137, 138, 139, 153, 153, 158, 167, 168, 180, 204, 210, 212, 262], "ζ = 1": [18, 20, 24, 28, 31, 53, 61, 76, 81, 82, 82, 86, 100, 118, 130, 137, 139, 140, 146, 148, 152, 152, 156, 157, 166, 170, 204, 212, 223, 239]}, "(0, 0, ζ)": {"ζ = 0": [0, 0, 0, 26, 38, 54, 59, 61, 69, 80, 82, 96, 101, 118, 138, 138, 139, 142, 143, 144, 152, 157, 157, 166, 166, 181, 188, 212, 228, 236], "ζ = 1/2*": [13, 17, 25, 33, 37, 46, 61, 63, 67, 82, 91, 92, 101, 118, 137, 137, 138, 139, 144, 144, 151, 152, 158, 164, 166, 174, 197, 212, 226, 238], "ζ = 1": [18, 20, 24, 28, 31, 53, 61, 76, 81, 82, 82, 86, 100, 118, 130, 137, 139, 140, 146, 148, 152, 152, 156, 157, 166, 170, 204, 212, 223, 239]}}, "density_of_states": {"bin_width_cm-1": 20, "percent_of_modes": [1, 3, 10, 10, 9, 12, 15, 15, 11, 5, 3, 2, 3, 0], "percent_imaginary": 0.8}, "mean_frequency_cm-1": null, "zero_point_energy_meV_per_atom": null, "vibrational_entropy_J_per_K_mol_atoms": null, "isochoric_heat_capacity_J_per_K_mol_atoms": null}, "structure": {"cell": {"a": 4.348, "b": 8.082, "c": 17.725}, "sites": [["La", "4g", 0, 0.252, 0], ["La", "4i", 0, 0, 0.2894], ["Se", "2b", 0, 0.5, 0.5], ["Se", "8l", 0, 0.2596, 0.1653], ["S", "2c", 0.5, 0.5, 0]], "relaxed_in": "r²SCAN+rVV10", "starting_structure": "a calculated one from the Alexandria database"}, "ground_state": {"method": "r²SCAN+rVV10", "program": "our DFT code", "energy_above_hull_meV_per_atom": 116, "magnetic_order": "none"}, "notes_on_the_results": {"notes": ["There are imaginary modes at 1 of the 5 wavevectors that were calculated. The lowest calculated mode is 19i cm⁻¹ at q = (1/2, 1/2, 0). It has 55% of its kinetic energy on La, 25% on Se and 20% on S, and moves the atoms mostly along c. S moves furthest. So the crystal would probably distort at 0 K, unless zero-point motion prevents it. Heat can make such a structure stable, which harmonic phonons can't show.", "The sums over the modes don't count as values, since they need every mode to be real. With every imaginary mode, which is 0.8% of all, taken as a real one of the same size, the sums over the zone give a mean frequency of 122 cm⁻¹, a zero-point energy of 22.7 meV per atom, and at 298 K an entropy of 41.9 and a heat capacity of 24.1 J/(K·mol of atoms).", "The remaining notes are on the crystal's structure and ground state.", "At its size, the gap in r²SCAN+rVV10 is typically 20 to 40% too narrow, by our tests, and can be under half the real one."]}, "run_times": {"this_property": ["Our DFT code, r²SCAN+rVV10 single point (10 atoms, 192 k-points): 40 s on 4 vCPUs (Intel Xeon).", "Our DFT code, r²SCAN+rVV10 single point, 47 runs: from 15 s (10 atoms, 192 k-points) to 2.1 min (20 atoms, 96 k-points) on 16 vCPUs, summing to 51 min.", "Our DFT code, r²SCAN DFPT permittivity and Born charges with their ground state (10 atoms, 80 k-points, further k-points of its own for the field's response): 70 s on 16 vCPUs (Intel Xeon).", "phonopy, phonon spectrum and thermal properties from given force constants (10 atoms): 3 s on 4 vCPUs (Intel Xeon).", "phonopy, phonon density of states from given force constants (10 atoms): 2 s on 4 vCPUs (Intel Xeon).", "phonopy, phonon dispersion from given force constants (10 atoms): 1 s on 4 vCPUs (Intel Xeon).", "Together these used 14 vCPU-hours."]}}